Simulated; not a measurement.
{"film": "amorphous Ga₂O₃", "defect": "one H in an oxygen vacancy", "method": "Plane-wave PAW DFT in VASP 6.6.1, with the potentials In_d, Ga_d_GW, Zn, O and H, at 450 eV, in a periodic amorphous cell of about 72 metal atoms, made self-consistent at the one k-point (¼, ¼, ¼). Each run begins with a rough one in PBEsol, which in a charged cell gives a BRMIX warning, as it starts from neutral atoms. Every run is a single point at a structure that r²SCAN relaxed in our DFT code, in a cell that a learned potential had quenched. A defect's structure is a minimum from a search about one site. It needn't be the lowest there, nor its charge the stable one. The cell has one defect for about 100 O, and a uniform background cancels any charge. Its O are matched to the perfect film's by the least movement, which also names any vacant site, and a distance from the defect is from the nearest of that site and its H. r²SCAN and LAK are meta-GGAs, and HSE06 is a screened hybrid. A quadrupole coupling, as NMR sees it, is C_Q = eQV_zz/h, where V_zz is the largest principal value in size of the electric field gradient at the nucleus, with the atoms at rest and no spin. η is that tensor's asymmetry, from 0 to 1, and near 1 the sign of C_Q means little. Q is 2.85783 for ²H, −25.58 for ¹⁷O, 772 for ¹¹⁵In, 107 for ⁷¹Ga and 122 for ⁶⁷Zn, in mb (Pyykkö, Mol. Phys. 116, 1328, 2018), the last good to 8%. The cores are frozen, so their polarisation is left out. The atoms described are any H, any hydroxyl's O, the nearest metal to any H on metal and, where electrons are trapped, the nearby metal or pair of metals whose spheres gain most s electrons in r²SCAN. Beside an H, those must also match the metals that hold the electrons in our DFT code. If that leaves no O or no metal, the most changed one is added, which is that within 4 Å whose 1s level the defect moves most, up or down. In, Ga and Zn count as bonded to O within 2.65, 2.35 and 2.5 Å, and to H within 2.45, 2.2 and 2.25, and H to O within 1.3.", "film's_making": "The film is modelled by 8 cubic, periodic and stoichiometric cells of 180 atoms, with no surface and no hydrogen of their own. A learned potential cooled each from a melt, at 10 K/ps from 1,900 to 700 K, at no pressure. r²SCAN relaxed the cells to zero pressure, though a cube keeps a shear stress of about 1 GPa, and aged them: it put a vacancy (neutral, and +2) or a proton at each O, or a hydride beside each metal atom, relaxed, undid that and relaxed again, and kept any form that was over 0.04 eV lower with no O–O or metal–metal bond. A wider search can still find lower ones. A sputtered or ALD film isn't made so, and its structure may differ.", "known_errors": "Against PySCF's r²SCAN with all electrons in 11 small molecules, the gradients at In, Ga and Zn were on average 10 to 12% too small with the usual potentials, and 2 to 4% with semicore ones, which free the next s and p shells. With either they were about 4% too small at O, and 3% too large at H. In four cells of amorphous InGaZnO₄, semicore potentials raised In's by 10%, Ga's by 9% and Zn's by 4%. No value here is corrected for that. In five defects' cells with the usual potentials, a cutoff of 600 eV or four k-points moved an element's in r²SCAN by under 1% on average. No larger cell was tried, and no second code has repeated a film.", "lab_check": "Against seven measured couplings of Zn, Ga and O in crystalline oxides and hydroxides, r²SCAN's median miss was 20%, which misses our bar of 15%, LAK's 20% and HSE06's 18%. r²SCAN's were 20 to 26% too small at three Ga, 43% at the one Zn, and up to 17% too large at three O. With semicore potentials, which we tried afterwards, its median miss was 18%. We found none at In or H, or in a film.", "series": "Quadrupole couplings: single H atoms in oxygen vacancies in amorphous Ga₂O₃", "cell": {"name": "cell 8, site 156", "atoms_with_no_defect": "Ga72 O108", "side_Å": 12.96, "film's_density_g/cm³": 5.26}, "charge": "+1", "hydrogen_is": "H on metal", "metals_about_the_vacant_site_in_the_perfect_film": "Ga3", "atoms_within_4_Å_of_the_defect_or_described_below,_by_their_numbers_in_this_cell,_xyz_in_Å": "the vacant site: 0.15 -0.27 0.25; H 179: 0.00 0.00 0.00; Ga 56: -1.33 0.84 -0.18; Ga 20: 0.86 -1.37 2.04; O 150: 1.98 0.03 1.62; O 95: -2.38 -0.76 -0.47; O 170: -0.48 -2.53 1.29; Ga 14: 1.41 -1.29 -1.81; O 91: 0.65 0.15 -2.57; Ga 1: -1.45 -2.33 -0.30; O 110: 0.52 2.69 0.29; O 172: -0.04 -2.43 -1.47; O 151: -1.86 1.58 1.40; Ga 68: 1.82 1.88 1.33; O 158: 2.90 -1.29 -0.75; O 135: -1.84 2.20 -1.29; O 161: -0.12 -0.69 3.46; Ga 58: -1.38 0.72 3.01; Ga 39: 3.53 -0.17 0.56; O 98: 0.13 2.03 2.84; O 163: 3.23 1.61 0.07; O 108: 2.11 -2.66 2.16; Ga 18: -0.78 3.23 1.62; O 173: -2.65 -0.75 2.84; Ga 50: -0.79 -0.13 -3.81", "nuclei": [{"nucleus": "²H of atom 179", "is": "an H on metal", "neighbours_(and_how_many_O_each_metal_has)": "Ga at 1.58 Å (3 O); nearest O at 2.55 and 2.56 Å", "C_Q_MHz": {"r²SCAN": 0.07, "LAK": 0.073, "HSE06": 0.071}, "η": {"r²SCAN": 0.02, "LAK": 0.03, "HSE06": 0.01}}, {"nucleus": "¹⁷O of atom 170", "is": "the most changed O within 4 Å", "neighbours_(and_how_many_O_each_metal_has)": "Ga at 1.87 Å (4 O), Ga at 1.88 Å (4 O), Ga at 1.92 Å (4 O)", "from_the_defect_Å": 2.56, "in_the_perfect_film": "Ga at 1.83 Å (4 O), Ga at 1.85 Å (4 O), Ga at 2.01 Å (5 O)", "moved_from_there_Å": 0.12, "in_the_perfect_film_in_r²SCAN": {"C_Q_MHz": 5.05, "η": 0.41}, "C_Q_MHz": {"r²SCAN": 6.2, "LAK": 5.86, "HSE06": 6.37}, "η": {"r²SCAN": 0.14, "LAK": 0.17, "HSE06": 0.13}}, {"nucleus": "⁷¹Ga of atom 56", "is": "the nearest metal to an H on metal", "neighbours": "O at 1.83, 1.83 and 1.94 Å; H at 1.58 Å; nearest metal Ga at 3.05 Å", "from_the_defect_Å": 1.58, "in_the_perfect_film": "O at 1.81, 1.84, 1.90 and 1.90 Å; nearest metal Ga at 3.07 Å", "moved_from_there_Å": 0.07, "in_the_perfect_film_in_r²SCAN": {"C_Q_MHz": 21.3, "η": 0.35}, "C_Q_MHz": {"r²SCAN": -26.6, "LAK": -26.5, "HSE06": -27.2}, "η": {"r²SCAN": 0.91, "LAK": 0.91, "HSE06": 0.91}}], "other_atoms_within_4_Å": {"columns": "the atom (and its neighbours), its distance from the defect in Å, C_Q in MHz in the perfect film in r²SCAN, the same here in r²SCAN, LAK and HSE06, and η here in r²SCAN", "rows": ["Ga 20 (4 O, was 5 O) 2.22 10.7 28.4 28.6 29.2 0.22", "O 150 (Ga3) 2.31 4.01 5.14 4.81 5.35 0.46", "O 95 (Ga3) 2.55 5.31 5.12 4.73 5.36 0.34", "Ga 14 (4 O) 2.62 -16.4 27.8 28.0 29.0 0.70", "O 91 (Ga3) 2.65 5.09 5.19 4.92 5.32 0.39", "Ga 1 (4 O) 2.66 6.6 9.4 9.4 10.0 0.45", "O 110 (Ga3) 2.76 4.68 4.60 4.34 4.76 0.36", "O 172 (Ga3) 2.76 4.89 5.27 4.90 5.48 0.31", "O 151 (Ga3) 2.81 3.54 3.50 3.25 3.63 0.10", "Ga 68 (5 O) 2.94 16.1 16.9 17.1 17.3 0.61", "O 158 (Ga3) 3.11 5.45 5.17 4.78 5.39 0.68", "O 135 (Ga3) 3.15 5.19 5.16 4.79 5.38 0.57", "O 161 (Ga3) 3.25 5.56 5.85 5.61 5.97 0.09", "Ga 58 (5 O) 3.31 12.5 10.4 10.4 10.7 0.70", "Ga 39 (4 O) 3.40 -13.2 18.0 18.0 18.8 0.70", "O 98 (Ga4) 3.47 2.23 2.41 2.30 2.51 0.55", "O 163 (Ga3) 3.61 4.60 4.68 4.36 4.89 0.20", "O 108 (Ga3) 3.64 4.77 4.81 4.49 5.00 0.53", "Ga 18 (5 O) 3.70 21.7 23.4 23.5 24.1 0.88", "O 173 (Ga3) 3.84 5.13 5.21 4.83 5.43 0.17", "Ga 50 (4 O) 3.89 18.8 21.0 21.0 21.7 0.44"]}, "run_times": ["r²SCAN ground state, with core levels and field gradients, in VASP, 2 runs (180 atoms): 522 to 736 s each on 16 vCPUs (AMD EPYC, Intel Xeon).", "LAK ground state, with core levels and field gradients, in VASP (180 atoms): 686 s on 16 vCPUs (AMD EPYC).", "HSE06 ground state, with core levels and field gradients, in VASP (180 atoms): 3,499 s on 16 vCPUs (AMD EPYC)."]}